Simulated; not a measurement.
{"material": "amorphous Si₇₆H₂₄ at 2.240 g/cm³", "nominal_atomic_percent": {"H": 24.0, "Si": 76.0}, "how_its_cells_were_made": "Learned potentials (NEPs) cooled 6 melts of about 118 atoms (starting temperature 1800 to 2100 K) at 4.1 to 70 K/ps, at the stated density. Of several coolings of each, the amorphous one of lowest energy was annealed by the learned potential PET-MAD. The amorphous ones were 6 from NEP89. VASP, in r²SCAN+rVV10 without spin, then relaxed each glass's atoms at 0 K. Springs hindered gas molecules from forming while it was hot. The density is an input. So fast a quench leaves far more dangling bonds than a real film has, and the composition may really crystallise or unmix.", "cell": "Number 5 of 6. One cell's values scatter about the glass's.", "atoms_in_the_cell": {"H": 30, "Si": 93}, "structure": {"method": "A learned potential's quench, last relaxed in r²SCAN+rVV10 by our DFT code.", "cubic_cell_side_angstrom": 12.512, "positions_angstrom": {"H": [[11.1, 10.66, 6.32], [2.85, 2.74, 6.72], [3.79, 10.82, 0.14], [11.66, 0.56, 11.64], [8.86, 0.34, 6.93], [2.54, 9.05, 5.49], [2.75, 10.11, 7.59], [4.16, 8.98, 2.67], [6.04, 10.57, 8.85], [0.07, 11.09, 10.6], [6.79, 11.67, 6.58], [6.24, 12.26, 4.31], [0.31, 10.43, 8.07], [9.08, 10.94, 5.24], [4.01, 11.54, 3.0], [2.26, 10.71, 11.11], [8.54, 2.47, 8.13], [9.35, 0.57, 4.82], [3.18, 11.81, 5.23], [6.17, 9.75, 2.07], [0.73, 2.96, 8.15], [10.27, 3.59, 4.94], [6.53, 9.65, 6.89], [10.68, 1.3, 8.15], [12.2, 0.36, 9.36], [4.7, 9.35, 7.78], [4.36, 9.87, 4.67], [0.83, 1.3, 7.95], [9.03, 10.75, 7.35], [3.71, 9.55, 10.98]], "Si": [[3.2, 4.05, 9.59], [6.65, 3.6, 3.73], [10.3, 4.55, 2.86], [5.59, 6.8, 0.94], [9.62, 4.92, 0.65], [10.17, 10.97, 0.61], [12.5, 7.95, 5.91], [12.09, 10.29, 12.02], [9.05, 7.64, 7.3], [3.07, 4.42, 4.38], [7.25, 8.69, 6.02], [12.13, 8.73, 3.76], [12.43, 3.63, 3.15], [4.79, 3.12, 11.02], [12.25, 1.85, 1.58], [2.63, 6.51, 3.5], [1.79, 0.53, 0.99], [4.34, 0.79, 10.68], [3.42, 8.23, 10.37], [1.09, 0.29, 6.89], [1.29, 7.83, 9.57], [6.26, 0.48, 6.99], [7.47, 5.58, 4.62], [7.63, 1.41, 8.68], [3.49, 6.86, 12.27], [2.09, 1.08, 11.29], [8.46, 12.06, 11.98], [5.58, 3.59, 6.87], [11.25, 1.07, 10.28], [8.28, 10.02, 4.37], [6.58, 7.46, 9.42], [6.82, 10.39, 11.72], [9.16, 8.88, 1.2], [7.13, 11.85, 3.18], [5.83, 7.15, 4.91], [9.14, 10.57, 8.83], [1.14, 10.44, 3.3], [7.3, 1.5, 12.48], [5.93, 4.52, 1.68], [10.87, 4.76, 7.5], [0.07, 8.07, 11.51], [9.01, 0.71, 3.38], [2.53, 11.49, 8.05], [1.55, 3.3, 10.94], [10.89, 0.05, 2.23], [0.71, 7.17, 2.37], [3.35, 10.81, 4.14], [0.5, 5.06, 1.42], [9.82, 8.56, 3.36], [4.58, 5.37, 5.88], [10.15, 1.07, 6.78], [5.81, 0.35, 1.4], [9.18, 0.1, 9.88], [1.78, 8.25, 0.62], [12.51, 8.98, 7.99], [6.82, 8.92, 1.01], [7.68, 4.45, 6.64], [10.4, 8.67, 8.9], [1.38, 10.63, 0.99], [4.34, 0.4, 8.36], [0.01, 12.35, 3.9], [3.32, 6.62, 7.25], [2.21, 7.6, 5.53], [11.52, 3.69, 0.2], [11.83, 3.31, 10.48], [9.1, 7.05, 12.29], [7.09, 9.75, 9.53], [9.62, 6.34, 4.1], [4.16, 3.43, 0.72], [0.54, 4.24, 7.42], [8.23, 4.65, 10.4], [3.79, 1.45, 1.88], [9.68, 3.26, 6.26], [4.61, 8.04, 8.45], [10.66, 7.14, 10.64], [4.6, 7.57, 2.94], [7.93, 5.91, 8.39], [1.01, 3.69, 5.2], [8.7, 2.91, 3.01], [1.57, 11.66, 10.19], [10.44, 4.99, 9.74], [11.64, 12.01, 5.99], [1.84, 5.71, 8.69], [7.88, 3.48, 0.94], [2.38, 4.75, 0.13], [4.96, 11.63, 12.18], [1.53, 1.4, 4.92], [3.59, 2.13, 4.06], [10.69, 6.56, 6.1], [6.94, 2.68, 10.46], [5.64, 2.01, 5.22], [7.02, 6.38, 11.47], [3.76, 2.62, 7.9]]}}, "density": {"method": "It's an input.", "g_per_cm3": 2.24}, "pressure": {"method": "The static pressure at that density, in r²SCAN+rVV10 by our DFT code.", "known_error": "It was within 1.5 GPa of VASP's in 19 films. It depends on the quench, and isn't a prediction of a deposited film's stress.", "gpa": 5.1}, "thermal_conductivity": {"method": "Calculated by the harmonic theory of Allen and Feldman, in r²SCAN+rVV10 without spin, by our plane-wave PAW DFT code. That relaxed the cell's atoms again at its volume, to 0.003 eV/Å, and found its force constants by perturbation theory, at 500 eV and the k-point (¼, ¼, ¼). They were interpolated to 4×4×4 wavevectors. The long-ranged forces of the Born charges are left out in this cell, where the filled and empty levels at that k-point, which may be a defect's, lie within 0.5 eV, and the levels there are smeared by 0.05 eV. A mode's diffusivity sums its couplings to the others by the heat flux, and we gave that sum's delta function a Gaussian's standard deviation of 1.1 meV, which is four spacings of the lower half of the modes. The modes have Bose–Einstein statistics, and the structure is frozen at every temperature. Anharmonicity, the long free paths of sound waves, any electrons' heat and a film's interfaces are left out.", "known_error": "It failed its check, and can read far too low. For 17 films of silicon nitride, silicon and carbon at room temperature, it gave a median 0.7 of the measured value, and 0.4 to 1.0 for eight in ten. It told them apart no better than one constant does. Hydrogenated silicon came out at a third of the measured value, and a bulk diamond-like carbon at under a tenth. Three carbon films read 0.8 to 1.5 at room temperature, and 0.4 to 0.9 at 100 K.", "at_300_k_w_per_m_k": 0.622, "along_x_y_and_z_at_300_k_w_per_m_k": [0.665, 0.616, 0.586], "by_temperature_w_per_m_k": {"100 K": 0.372, "150 K": 0.482, "200 K": 0.551, "250 K": 0.594, "300 K": 0.622, "400 K": 0.655, "500 K": 0.672, "600 K": 0.682}}, "run_times": ["r²SCAN+rVV10 relaxation, perturbation theory and Allen–Feldman sums in our DFT code (123 atoms): 1,710 s on 16 vCPUs (AMD EPYC)."]}